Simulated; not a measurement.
{"formula": "CaSiN2", "space_group": "Pna2_1", "property": "band gap", "method": {"name": "HSE06, without phonons or spin–orbit coupling, but for the values that name the coupling", "program": "dft", "known_error": "In our tests on crystals other than halides to which it gave 4 to 6 eV, HSE06 missed 14 measured band gaps by 0.4 eV on average, nearly always too narrow, and 28 edges of absorption by as much, either way."}, "notes": ["HSE06's band edges were sought on its k-mesh, at points where the ground state's bands lie at or near their edges, and where its own levels pointed to a narrower gap. So a place that symmetry doesn't fix is usually taken from those bands, and is only rough.", "Coordinates of k are in the reciprocal axes of the conventional cell."], "structure": {"cell": {"a": 5.264, "b": 7.29, "c": 5.165}, "sites": [["Ca", "4a", 0.0649, 0.1212, 0], ["Si", "4a", 0.0567, 0.6256, 0.028], ["N", "4a", 0.0138, 0.5728, 0.3553], ["N", "4a", 0.1233, 0.1776, 0.4657]], "relaxed_in": "r²SCAN", "starting_structure": "a guess, made by putting other elements into a known structure and scaling its cell"}, "values": {"band_gap_eV": 4.81, "gap_type": "indirect", "valence_top_at": "Γ", "conduction_bottom_at": "near k = (0.2, 0.25, 0)", "least_direct_gap_eV": 4.89, "least_direct_gap_at": "near k = (0.07, 0, 0)", "band_gap_with_spin_orbit_eV": 4.81}, "measured": ["Measured on CaSiN2 (orthorhombic, Pbca): optical gap 4.16 eV (approximate value, diffuse reflection spectrum).", "Measured on CaSiN2 (Pbca): optical gap 4.5 eV (at an unstated temperature, by diffuse reflectance).", "Measured on CaSiN2 (orthorhombic, Pbca): optical gap 4.16 eV (powder, diffuse reflection spectrum)."], "ground_state": {"method": "r²SCAN", "program": "dft", "energy_above_hull_meV_per_atom": 21, "band_gap_eV": 3.9, "magnetic_order": "none"}, "notes_on_the_results": {"notes": ["Spin–orbit coupling doesn't change the gap in r²SCAN on this structure, and so is taken not to change HSE06's.", "The remaining notes are on the crystal's structure and ground state.", "The crystal lies 21 meV per atom above another structure of this formula, one from our own calculations in space group P2_12_12_1.", "Another structure of this formula, a measured one (COD 4311197) in space group Pbca, lies 6 meV per atom below the crystal."]}, "run_times": {"this_property": ["HSE06 single point with band energies (16 atoms, 36 k-points, bands at 6 k-points): 18 s on 16 vCPUs (AMD EPYC).", "r²SCAN+SOC single point with band energies (16 atoms, 54 k-points, with a search for the band edges over many further k-points): 44 s on 16 vCPUs (AMD EPYC).", "Together these used 17 vCPU-minutes.", "Of these, the runs added for a study of the band edges with spin–orbit coupling (methods run: r²SCAN+SOC) used 12 vCPU-minutes.", "A calculation may also rest on runs that weren't added for it."]}}